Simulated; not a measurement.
{"formula": "Ag3FeO4", "space_group": "I-42m", "property": "magnetic ordering temperature, exchange couplings and magnons", "method": {"name": "r²SCAN linear response, with a classical Monte Carlo", "program": "The DFT code and UppASD 6.0.2"}, "notes": ["The spins are turned slightly, with all the electrons free to relax, and the energy is mapped on E = −Σ J e·e over pairs of unit vectors, so a positive J favours parallel spins.", "The response leaves out the U with which the crystal was relaxed.", "The Curie–Weiss temperature is much rougher than an ordering temperature, and can have the wrong sign where couplings compete.", "A coupling's neighbours are the number of such pairs that an atom of its first site has, on average.", "An element's sites are numbered as they come in the structure.", "The remaining notes are on the crystal's structure and ground state.", "r²SCAN+U can choose the wrong magnetic order, or give one to a crystal that really has none."], "caution": "Some of these results are doubtful; see the notes after them.", "values": {"curie_temperature_K": 599, "mean_field_temperature_K": 728, "curie_weiss_temperature_K": 728, "model_keeps_the_order": true, "magnon_bandwidth_meV": 159, "spin_wave_stiffness_meV_Å2": 719, "exchange_stiffness_pJ_per_m": 7.4, "mean_spins_with_what_they_induce_μB": {"Fe": 3.0}, "chief_couplings": [{"pair": "Fe–Fe", "distance_Å": 4.96, "neighbours": 4, "J_meV": 18.4}, {"pair": "Fe–Fe", "distance_Å": 5.93, "neighbours": 8, "J_meV": 10.4}, {"pair": "Fe–Fe", "distance_Å": 7.01, "neighbours": 4, "J_meV": 6.1}, {"pair": "Fe–Fe", "distance_Å": 9.18, "neighbours": 16, "J_meV": 0.44}]}, "structure": {"cell": {"a": 4.959, "c": 9.555}, "sites": [["Ag", "2a", 0, 0, 0], ["Ag", "4d", 0, 0.5, 0.25], ["Fe", "2b", 0, 0, 0.5], ["O", "8i", 0.2171, 0.2171, 0.3943]], "relaxed_in": "r²SCAN+U (U = 2.5 eV on Fe)", "starting_structure": "a calculated one from the Alexandria database"}, "ground_state": {"method": "r²SCAN+U", "program": "dft", "energy_above_hull_meV_per_atom": 211, "magnetic_order": "ferromagnetic"}, "notes_on_the_results": {"notes": ["An oxide or a halide without a gap is often a false metal, whose couplings can be far from the real crystal's.", "In this calculation it is a metal. The moment on Ag1 (0.11 μB) counts as induced, and not as a spin. Induced moments are by Hirshfeld's partitioning.", "All of one atom's couplings add up to: Fe +188 meV. The model fades them out between 12 and 24 Å, and each sum is of the faded ones, though the chief couplings are given whole.", "In the model this order is stable against every small turn, so no spiral, canting or other order lies lower.", "The magnons are from linear spin-wave theory without anisotropy. The higher magnons would be broadened by the electrons' spin flips.", "The response is on a k-mesh of 864 points, with a smearing of 0.1 eV.", "A metal's distant couplings converge slowly. In our test on 142 metals of up to 16 atoms, by the force theorem, a k-mesh 1.5 times as fine, with the couplings faded out by 36 Å, changed the mean-field temperature by a median 1%. It changed those stiffnesses and magnon speeds that we would give as values by a median 3%, and one in ten by over 14%, and it reversed the order's stability against small turns in 9 of the metals.", "The remaining notes are on the crystal's structure and ground state.", "The Fe ions lie on a symmetry axis and, by a rough count from the net moment, may have their d level partly filled. Uniform strains that split it led to no clearly lower state, but no run started from a Jahn–Teller distortion that alternates from ion to ion. So r²SCAN+U could have missed a gap that needs such a distortion, or an order of the orbitals or charges.", "The crystal comes out as a metal with its U, which suits insulators: a U favours moments, and an order of charges or orbitals that would open a gap can be missed."]}, "run_times": {"this_property": ["r²SCAN single point (8 atoms, 128 k-points, spin-polarised, light settings): 24 s on 4 vCPUs (AMD EPYC).", "r²SCAN single point with exchange couplings (8 atoms, 864 k-points, spin-polarised): 6.1 min on 4 vCPUs (Intel Xeon).", "UppASD, classical Heisenberg Monte Carlo temperature scan with the model's ground state and spin waves (1 spin and 240 couplings per cell, supercells of some thousands of spins): 3.1 min on 2 vCPUs (AMD EPYC).", "Together these used 32 vCPU-minutes."]}}